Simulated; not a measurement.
{"formula": "ScNiGa", "space_group": "C2/m", "property": "optical response and colour of a metal", "method": {"name": "r²SCAN", "program": "dft", "known_error": "In our tests on 21 metals, its reflectance near 633 nm missed the measured one by 4 percentage points in the median, but by 19 to 28 in copper, TiN and AuAl₂, and in an earlier test by 38 in VN."}, "notes": ["The spectrum is that of independent particles, without local fields or spin–orbit coupling. The free electrons' damping isn't calculated, but taken as 0.1 eV. The transitions between bands are smeared by 0.1 eV, and their lifetimes, which would smooth peaks and dips, are left out.", "A reflectance is a flat surface's at normal incidence, and the colour is that of its mirror reflection in daylight. They and ε are means over polarisations. The film is free-standing and has that mean ε, and the sunlight is AM1.5G. The sphere is far smaller than the wavelength, and a value for a range is a mean over photon energy.", "The lowest plasmon is taken as the first energy at which ε₁ rises through zero with an ε₂ under 2, or under 5 if that zero is sharp. The strongest peak of energy loss can lie far higher. Over 8 eV ε₁ often grazes zero, so the plasmon can be many eV wide, and another zero could have counted. Its energy hasn't been tested against measurement."], "caution": "The crystal's structure or ground state is in some doubt; see the notes after the results.", "structure": {"cell": {"a": 9.3, "b": 4.072, "c": 6.379, "beta": 128.79}, "sites": [["Sc", "4i", 0.0566, 0, 0.3113], ["Ni", "4i", 0.343, 0, 0.3047], ["Ga", "4i", 0.3257, 0, 0.898]], "relaxed_in": "r²SCAN", "starting_structure": "a calculated one from the Materials Project"}, "values": {"unscreened_plasma_energy_of_free_electrons_eV": 4.41, "least_unscreened_plasma_energy_over_polarisations_eV": 3.51, "polarisation_of_plasmon_and_onset": "in the direction in which the crystal conducts best", "lowest_plasmon_eV": 14.35, "interband_onset_eV": null, "reflectance_percent": {"450 nm": 49, "550 nm": 53, "633 nm": 56, "650 nm": 56}, "permittivity_at_633_nm": {"ε1": -2.8, "ε2": 19}, "interband_ε2": {"0.5 eV": 82, "0.75 eV": 45, "1 eV": 26, "1.25 eV": 21, "1.5 eV": 21, "2 eV": 19, "3 eV": 11, "5 eV": 9.0}, "plasmonic_quality_−ε1/ε2_at_633_nm": 0.15, "colour_CIELAB": {"L*": 78, "a*": 0, "b*": 4, "C*": 4}, "sunlight_absorbed_by_an_opaque_piece_percent": 40, "daylight_through_a_10_nm_film_percent": 26, "width_of_hyperbolic_range_eV": 0.0, "absorption_of_a_small_sphere_in_water_um2_per_um3": {"400 to 700 nm": 18, "700 to 1350 nm": 6.0}, "mean_interband_ε2_from_800_to_2500_nm": 35}, "ground_state": {"method": "r²SCAN", "program": "dft", "energy_above_hull_meV_per_atom": 54, "magnetic_order": "none"}, "notes_on_the_results": {"notes": ["The free electrons' plasma energy is 4.41 eV (4.8 along b, 4.8 at 5° from c and 3.5 nearly perpendicular to the bc plane). The plasmon is given for light polarised in the direction in which the crystal conducts best. That polarisation's ε₁ first rises through zero at 2.16 eV, but with an ε₂ of 14 that is too damped to count as a plasmon. The lowest zero that is sharp, or has little loss, is the plasmon at 14.35 eV.", "For light polarised in the direction in which the crystal conducts best, the ε₂ of the transitions between bands is already over 1 at 0.3 eV, the lowest energy that is looked at, so no onset is given. A clear window, in which it stays under 1 just above the plasmon, is looked for only where the plasmon lies under 5 eV.", "At 633 nm, depending on the polarisation, the reflectance runs from 53 to 59%, a contrast of 7 points by the unrounded values.", "The absorption of a small sphere of it in water has no strong, clear peak between 0.5 and 5 eV, but rises to 58 μm² per μm³ by 5 eV. The sphere's plasmon needs ε₁ near −3.5 and a small ε₂.", "From 2.89 eV to 3.97 eV, ε₁ is negative for one polarisation and positive for another, and that is the widest of several such stretches. But to count as hyperbolic it has to be larger in size than ε₂ in both, and no such range is 0.05 eV wide. Within that stretch it comes nearest at 3.12 eV, where ε is −1.8 + 12i at 10° from a and 1.1 + 10i along b.", "The remaining notes are on the crystal's structure and ground state.", "The crystal lies 54 meV per atom above another structure of this formula, one built by analogy with a form of LuNiGa, in space group Pnma."]}, "run_times": {"this_property": ["r²SCAN single point with independent-particle optics (6 atoms, 648 k-points, 324-point k-mesh for the optics, 93 bands, k·p interpolation between the k-points): 2.6 min on 4 vCPUs (Intel Xeon)."]}}